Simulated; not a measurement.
{"formula": "Bi2O2S", "space_group": "Pnnm", "property": "surface energy and band edges", "of": {"face": "(1 1 0)", "termination": "Bi, with O at 0.53 Å beneath it as cut"}, "method": {"name": "r²SCAN on a slab, with HSE06 for the band edges that are marked so", "program": "dft", "known_error": "In our tests on ten faces, ionisation energies were on average 0.4 eV off in HSE06 and 0.8 in r²SCAN, and up to 1.1 and 1.7 too low (MgO), and seven faces' affinities 0.3 and 0.4 eV off on average, and up to 0.9 and 1.2; the surface energy is untested."}, "notes": ["The cut breaks 8.3 Bi–O (2.21 to 2.44 Å) and 8.3 Bi–S (3.00 Å) bonds per nm², besides 8.3 Bi–S (3.53 Å) contacts, for the two new faces together.", "The slab is bare and stoichiometric. A learned potential (PET-OMat) chose its cut and starting positions, from which r²SCAN relaxed it, with its middle held. A reconstruction may have been missed.", "The remaining notes are on the crystal's structure and ground state.", "Without spin–orbit coupling, the gap in r²SCAN of a compound of Pb, Bi or Po can be far wider than the real one, as it is in PbTe and Bi₂Te₃.", "With spin–orbit coupling a gap in r²SCAN is usually too narrow, so it needn't be nearer the real one than the gap without."], "caution": "Some of these results are doubtful; see the notes after them.", "values": {"surface_energy_J_per_m2": 0.48, "ionisation_energy_eV": 4.74, "electron_affinity_eV": 3.5, "ionisation_energy_hse06_eV": 4.98, "electron_affinity_hse06_eV": 3.4, "gap_at_face_eV": 1.23, "tensile_surface_stress_averaged_over_directions_N_per_m": 0.6, "outer_atoms_move_out_from_slab_middle_A": {"Bi": -0.45}}, "structure": {"cell": {"a": 3.92, "b": 11.965, "c": 3.849}, "sites": [["Bi", "4g", 0.1111, 0.3556, 0], ["O", "4g", 0.4232, 0.7486, 0], ["S", "2a", 0, 0, 0]], "relaxed_in": "r²SCAN", "starting_structure": "a calculated one from the Materials Project", "slab": {"atoms": 50, "thickness_A": 18.6, "surface_cell": {"a": 3.85, "b": 12.59, "gamma": 90.0}}}, "ground_state": {"method": "r²SCAN", "program": "dft", "energy_above_hull_meV_per_atom": 0, "magnetic_order": "none"}, "notes_on_the_results": {"notes": ["The surface energy isn't converged with thickness: a thinner slab gives 0.56 J/m².", "The values leave out spin–orbit coupling, which takes the crystal's gap from 1.23 to 0.92 eV, and can move both band edges.", "Another cut of this face, which the learned potential puts about as low or lower, wasn't calculated to the end or failed a check."]}, "run_times": {"this_property": ["The learned potential PET-OMat, first guess at the structure, which DFT may not use (10 atoms): 11 s on 4 vCPUs (Intel Xeon).", "The learned potential PET-OMat, screening and relaxations of candidate slabs, 3 runs (at most 128 atoms): from 45 s (1 face) to 4.1 min (13 faces) on 16 vCPUs, summing to 5.7 min.", "r²SCAN relaxation in a fixed cell, 7 runs (cell with vacuum): from 55 s (40 atoms, 15 k-points, 6 steps) to 6.3 min (50 atoms, 10 k-points, 12 steps) on 16 vCPUs (AMD EPYC), summing to 16 min.", "r²SCAN single point, 9 runs: from 4 s (10 atoms, 84 k-points) to 44 s (30 atoms, 12 k-points, cell with vacuum) on 4 vCPUs (AMD EPYC), summing to 2.6 min.", "r²SCAN single point, 4 runs (cell with vacuum): from 13 s (30 atoms, 12 k-points) to 32 s (50 atoms, 12 k-points) on 16 vCPUs (AMD EPYC), summing to 84 s.", "r²SCAN single point with band energies, 3 runs (cell with vacuum): from 56 s to 2.1 min (both of those: 50 atoms, 12 k-points, bands at 21 k-points) on 16 vCPUs (AMD EPYC), summing to 4.5 min.", "r²SCAN single point with band energies, 2 runs (10 atoms, bands at 1 k-point): 3 s (36 k-points) and 4 s (96 k-points) on 4 vCPUs (AMD EPYC).", "HSE06 single point with band energies (10 atoms, 96 k-points, bands at 1 k-point): 72 s on 16 vCPUs (Intel Xeon).", "HSE06 single point, 3 runs (cell with vacuum): from 88 s (20 atoms, 8 k-points) to 4.2 min (30 atoms, 8 k-points) on 16 vCPUs (AMD EPYC), summing to 7.9 min.", "Together these used 10 vCPU-hours.", "These runs were for 4 cuts of its faces together."]}}